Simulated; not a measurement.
{"formula": "Nb9O21(PO4)", "space_group": "I-4", "property": "infrared spectrum", "method": {"name": "r²SCAN, from the harmonic vibrations at Γ and the Born charges", "program": "dft", "known_error": "In our tests of r²SCAN on 200 measured infrared and Raman lines of 41 crystals, half of the frequencies were within 1.6% and nine in ten within 7%, soft ones worst, but no intensity was compared with a measurement."}, "notes": ["By symmetry, the optical modes are 24A, seen in Raman spectra alone; and 26B + 26E, seen in both Raman and infrared spectra.", "Only a few kinds of bond are examined in naming a mode's motion, so it may also stretch others.", "The lines are at their harmonic, transverse frequencies, and a negative one is imaginary. Stability away from Γ wasn't calculated. Intensities are areas, averaged over directions and for a mole of the formula as it's written. A relative one has the largest as 100, and is null where symmetry forbids the line. Brackets give the direction of the field that is absorbed. Only the main shares of the kinetic energy are given.", "The remaining notes are on the crystal's structure and ground state.", "The gap in r²SCAN is typically 20 to 30% too narrow, by our tests."], "caution": "Some of these results are doubtful; see the notes after them.", "values": {"infrared_active_lines": 52, "strongest_line_cm-1": null, "as_calculated_for_the_unstable_structure": {"strongest_line_cm-1": 775, "its_intensity_km_per_mol": 21098, "total_intensity_km_per_mol": 79425, "highest_polar_longitudinal_frequency_cm-1": 1111, "lines": [{"frequency_cm-1": -150, "symmetry": "B (∥ c)", "relative_intensity": 12, "raman_active": true, "kinetic_energy": "Nb 76%, O 24%", "motion": "stretches Nb–O"}, {"frequency_cm-1": 71, "symmetry": "A", "relative_intensity": null, "raman_active": true, "kinetic_energy": "Nb 84%, O 16%"}, {"frequency_cm-1": 76, "symmetry": "E (⊥ c)", "relative_intensity": 1, "raman_active": true, "kinetic_energy": "Nb 86%"}, {"frequency_cm-1": 87, "symmetry": "B (∥ c)", "relative_intensity": 0, "raman_active": true, "kinetic_energy": "O 50%, Nb 49%"}, {"frequency_cm-1": 88, "symmetry": "E (⊥ c)", "relative_intensity": 8, "raman_active": true, "kinetic_energy": "Nb 76%, O 21%"}, {"frequency_cm-1": 95, "symmetry": "B (∥ c)", "relative_intensity": 0, "raman_active": true, "kinetic_energy": "Nb 79%, O 16%"}, {"frequency_cm-1": 102, "symmetry": "A", "relative_intensity": null, "raman_active": true, "kinetic_energy": "O 84%, Nb 16%"}, {"frequency_cm-1": 117, "symmetry": "A", "relative_intensity": null, "raman_active": true, "kinetic_energy": "Nb 72%, O 28%"}, {"frequency_cm-1": 122, "symmetry": "E (⊥ c)", "relative_intensity": 3, "raman_active": true, "kinetic_energy": "Nb 62%, O 38%"}, {"frequency_cm-1": 128, "symmetry": "E (⊥ c)", "relative_intensity": 8, "raman_active": true, "kinetic_energy": "O 51%, Nb 49%"}, {"frequency_cm-1": 129, "symmetry": "A", "relative_intensity": null, "raman_active": true, "kinetic_energy": "Nb 83%, O 17%"}, {"frequency_cm-1": 147, "symmetry": "B (∥ c)", "relative_intensity": 8, "raman_active": true, "kinetic_energy": "O 47%, Nb 43%"}, {"frequency_cm-1": 148, "symmetry": "B (∥ c)", "relative_intensity": 0, "raman_active": true, "kinetic_energy": "Nb 44%, O 44%"}, {"frequency_cm-1": 156, "symmetry": "A", "relative_intensity": null, "raman_active": true, "kinetic_energy": "Nb 51%, O 49%"}, {"frequency_cm-1": 161, "symmetry": "E (⊥ c)", "relative_intensity": 15, "raman_active": true, "kinetic_energy": "O 84%, Nb 16%"}, {"frequency_cm-1": 179, "symmetry": "A", "relative_intensity": null, "raman_active": true, "kinetic_energy": "O 88%"}, {"frequency_cm-1": 179, "symmetry": "B (∥ c)", "relative_intensity": 0, "raman_active": true, "kinetic_energy": "Nb 68%, O 32%"}, {"frequency_cm-1": 187, "symmetry": "B (∥ c)", "relative_intensity": 0, "raman_active": true, "kinetic_energy": "O 72%, Nb 27%"}, {"frequency_cm-1": 187, "symmetry": "E (⊥ c)", "relative_intensity": 7, "raman_active": true, "kinetic_energy": "O 70%, Nb 27%"}, {"frequency_cm-1": 209, "symmetry": "E (⊥ c)", "relative_intensity": 6, "raman_active": true, "kinetic_energy": "O 63%, Nb 31%"}, {"frequency_cm-1": 214, "symmetry": "E (⊥ c)", "relative_intensity": 0, "raman_active": true, "kinetic_energy": "O 84%"}, {"frequency_cm-1": 223, "symmetry": "A", "relative_intensity": null, "raman_active": true, "kinetic_energy": "O 51%, Nb 49%"}, {"frequency_cm-1": 227, "symmetry": "A", "relative_intensity": null, "raman_active": true, "kinetic_energy": "O 81%, Nb 19%"}, {"frequency_cm-1": 232, "symmetry": "B (∥ c)", "relative_intensity": 26, "raman_active": true, "kinetic_energy": "O 77%, Nb 22%"}, {"frequency_cm-1": 240, "symmetry": "E (⊥ c)", "relative_intensity": 25, "raman_active": true, "kinetic_energy": "O 75%, Nb 25%"}, {"frequency_cm-1": 243, "symmetry": "B (∥ c)", "relative_intensity": 0, "raman_active": true, "kinetic_energy": "O 86%"}, {"frequency_cm-1": 244, "symmetry": "A", "relative_intensity": null, "raman_active": true, "kinetic_energy": "O 89%"}, {"frequency_cm-1": 246, "symmetry": "B (∥ c)", "relative_intensity": 2, "raman_active": true, "kinetic_energy": "O 93%"}, {"frequency_cm-1": 254, "symmetry": "E (⊥ c)", "relative_intensity": 0, "raman_active": true, "kinetic_energy": "O 95%"}, {"frequency_cm-1": 264, "symmetry": "B (∥ c)", "relative_intensity": 0, "raman_active": true, "kinetic_energy": "O 73%, Nb 27%"}, {"frequency_cm-1": 269, "symmetry": "E (⊥ c)", "relative_intensity": 0, "raman_active": true, "kinetic_energy": "O 89%"}, {"frequency_cm-1": 272, "symmetry": "A", "relative_intensity": null, "raman_active": true, "kinetic_energy": "O 91%"}, {"frequency_cm-1": 273, "symmetry": "E (⊥ c)", "relative_intensity": 2, "raman_active": true, "kinetic_energy": "O 80%, Nb 18%"}, {"frequency_cm-1": 274, "symmetry": "A", "relative_intensity": null, "raman_active": true, "kinetic_energy": "O 87%"}, {"frequency_cm-1": 275, "symmetry": "B (∥ c)", "relative_intensity": 0, "raman_active": true, "kinetic_energy": "O 81%, Nb 19%"}, {"frequency_cm-1": 282, "symmetry": "B (∥ c)", "relative_intensity": 0, "raman_active": true, "kinetic_energy": "Nb 52%, O 48%"}, {"frequency_cm-1": 284, "symmetry": "A", "relative_intensity": null, "raman_active": true, "kinetic_energy": "Nb 54%, O 46%"}, {"frequency_cm-1": 287, "symmetry": "E (⊥ c)", "relative_intensity": 16, "raman_active": true, "kinetic_energy": "O 56%, Nb 43%"}, {"frequency_cm-1": 296, "symmetry": "A", "relative_intensity": null, "raman_active": true, "kinetic_energy": "O 79%, Nb 21%"}, {"frequency_cm-1": 300, "symmetry": "E (⊥ c)", "relative_intensity": 4, "raman_active": true, "kinetic_energy": "O 73%, Nb 26%"}, {"frequency_cm-1": 320, "symmetry": "A", "relative_intensity": null, "raman_active": true, "kinetic_energy": "O 96%"}, {"frequency_cm-1": 322, "symmetry": "E (⊥ c)", "relative_intensity": 2, "raman_active": true, "kinetic_energy": "O 50%, Nb 49%"}, {"frequency_cm-1": 337, "symmetry": "E (⊥ c)", "relative_intensity": 0, "raman_active": true, "kinetic_energy": "O 96%"}, {"frequency_cm-1": 357, "symmetry": "A", "relative_intensity": null, "raman_active": true, "kinetic_energy": "O 85%"}, {"frequency_cm-1": 365, "symmetry": "E (⊥ c)", "relative_intensity": 0, "raman_active": true, "kinetic_energy": "O 87%"}, {"frequency_cm-1": 369, "symmetry": "B (∥ c)", "relative_intensity": 0, "raman_active": true, "kinetic_energy": "O 83%, Nb 17%"}, {"frequency_cm-1": 378, "symmetry": "B (∥ c)", "relative_intensity": 0, "raman_active": true, "kinetic_energy": "O 95%"}, {"frequency_cm-1": 406, "symmetry": "B (∥ c)", "relative_intensity": 0, "raman_active": true, "kinetic_energy": "O 62%, Nb 38%"}, {"frequency_cm-1": 442, "symmetry": "A", "relative_intensity": null, "raman_active": true, "kinetic_energy": "O 82%, Nb 18%"}, {"frequency_cm-1": 442, "symmetry": "B (∥ c)", "relative_intensity": 0, "raman_active": true, "kinetic_energy": "O 96%", "motion": "bends PO₄ groups"}, {"frequency_cm-1": 443, "symmetry": "E (⊥ c)", "relative_intensity": 2, "raman_active": true, "kinetic_energy": "O 94%", "motion": "stretches Nb–O"}, {"frequency_cm-1": 452, "symmetry": "B (∥ c)", "relative_intensity": 2, "raman_active": true, "kinetic_energy": "O 99%", "motion": "stretches Nb–O"}, {"frequency_cm-1": 459, "symmetry": "B (∥ c)", "relative_intensity": 44, "raman_active": true, "kinetic_energy": "O 93%", "motion": "stretches Nb–O"}, {"frequency_cm-1": 461, "symmetry": "A", "relative_intensity": null, "raman_active": true, "kinetic_energy": "O 84%, Nb 16%", "motion": "stretches Nb–O"}, {"frequency_cm-1": 464, "symmetry": "E (⊥ c)", "relative_intensity": 4, "raman_active": true, "kinetic_energy": "O 87%", "motion": "stretches Nb–O"}, {"frequency_cm-1": 475, "symmetry": "E (⊥ c)", "relative_intensity": 7, "raman_active": true, "kinetic_energy": "O 65%, Nb 33%"}, {"frequency_cm-1": 477, "symmetry": "A", "relative_intensity": null, "raman_active": true, "kinetic_energy": "O 89%"}, {"frequency_cm-1": 487, "symmetry": "B (∥ c)", "relative_intensity": 28, "raman_active": true, "kinetic_energy": "O 92%", "motion": "stretches Nb–O"}, {"frequency_cm-1": 497, "symmetry": "A", "relative_intensity": null, "raman_active": true, "kinetic_energy": "O 82%, Nb 18%", "motion": "stretches Nb–O"}, {"frequency_cm-1": 584, "symmetry": "B (∥ c)", "relative_intensity": 0, "raman_active": true, "kinetic_energy": "O 77%, P 20%", "motion": "bends PO₄ groups"}, {"frequency_cm-1": 589, "symmetry": "E (⊥ c)", "relative_intensity": 8, "raman_active": true, "kinetic_energy": "O 71%, P 24%", "motion": "bends PO₄ groups"}, {"frequency_cm-1": 602, "symmetry": "A", "relative_intensity": null, "raman_active": true, "kinetic_energy": "O 98%", "motion": "stretches Nb–O"}, {"frequency_cm-1": 603, "symmetry": "B (∥ c)", "relative_intensity": 0, "raman_active": true, "kinetic_energy": "O 97%", "motion": "stretches Nb–O"}, {"frequency_cm-1": 610, "symmetry": "E (⊥ c)", "relative_intensity": 4, "raman_active": true, "kinetic_energy": "O 98%", "motion": "stretches Nb–O"}, {"frequency_cm-1": 659, "symmetry": "E (⊥ c)", "relative_intensity": 11, "raman_active": true, "kinetic_energy": "O 85%", "motion": "stretches Nb–O"}, {"frequency_cm-1": 663, "symmetry": "A", "relative_intensity": null, "raman_active": true, "kinetic_energy": "O 90%", "motion": "stretches Nb–O"}, {"frequency_cm-1": 682, "symmetry": "B (∥ c)", "relative_intensity": 0, "raman_active": true, "kinetic_energy": "O 81%, Nb 16%", "motion": "stretches Nb–O"}, {"frequency_cm-1": 775, "symmetry": "E (⊥ c)", "relative_intensity": 100, "raman_active": true, "kinetic_energy": "O 92%", "motion": "stretches Nb–O"}, {"frequency_cm-1": 799, "symmetry": "B (∥ c)", "relative_intensity": 1, "raman_active": true, "kinetic_energy": "O 88%", "motion": "stretches Nb–O"}, {"frequency_cm-1": 927, "symmetry": "A", "relative_intensity": null, "raman_active": true, "kinetic_energy": "O 94%", "motion": "stretches Nb–O"}, {"frequency_cm-1": 944, "symmetry": "E (⊥ c)", "relative_intensity": 4, "raman_active": true, "kinetic_energy": "O 84%", "motion": "stretches Nb–O"}, {"frequency_cm-1": 950, "symmetry": "B (∥ c)", "relative_intensity": 1, "raman_active": true, "kinetic_energy": "O 83%", "motion": "stretches Nb–O"}, {"frequency_cm-1": 1004, "symmetry": "A", "relative_intensity": null, "raman_active": true, "kinetic_energy": "O 93%", "motion": "stretches Nb–O"}, {"frequency_cm-1": 1024, "symmetry": "A", "relative_intensity": null, "raman_active": true, "kinetic_energy": "O 99%", "motion": "stretches P–O symmetrically"}, {"frequency_cm-1": 1040, "symmetry": "B (∥ c)", "relative_intensity": 1, "raman_active": true, "kinetic_energy": "O 79%, P 16%", "motion": "stretches Nb–O"}, {"frequency_cm-1": 1082, "symmetry": "E (⊥ c)", "relative_intensity": 9, "raman_active": true, "kinetic_energy": "O 69%, P 28%", "motion": "stretches P–O antisymmetrically"}]}}, "structure": {"cell": {"a": 15.671, "c": 3.823}, "sites": [["Nb", "2a", 0, 0, 0], ["Nb", "8g", 0.1093, 0.2181, -0.0068], ["Nb", "8g", 0.1131, 0.6709, -0.0036], ["P", "2c", 0, 0.5, 0.25], ["O", "2b", 0, 0, 0.5], ["O", "8g", 0.0106, 0.7198, -0.0097], ["O", "8g", 0.0508, 0.4352, 0.469], ["O", "8g", 0.053, 0.116, -0.0023], ["O", "8g", 0.1128, 0.252, 0.4912], ["O", "8g", 0.1554, 0.3553, -0.0095], ["O", "8g", 0.1753, 0.7799, 0.0175]], "relaxed_in": "r²SCAN", "starting_structure": "a measured one from the Crystallography Open Database"}, "ground_state": {"method": "r²SCAN", "program": "dft", "energy_above_hull_meV_per_atom": 0, "magnetic_order": "none"}, "notes_on_the_results": {"notes": ["No line or strength counts as a value, since the structure is unstable.", "The Born charges, as means over directions and each element's atoms, are 7.47 for Nb, 4.98 for P and −2.89 for O. A line's dipole needn't follow from the mean Born charges, since their principal values run from 6.56 to 11.02 for Nb, from 3.39 to 5.78 for P and from −8.62 to −0.92 for O.", "An imaginary frequency means that in r²SCAN the crystal would distort along that vibration. Moving the atoms along the vibration at 150i cm⁻¹ would lower the space group to C2."]}, "run_times": {"this_property": ["r²SCAN DFPT Γ-point phonons, permittivity and Born charges with their ground state (35 atoms, 40 k-points, further k-points of its own for the field's response): 3.6 min on 16 vCPUs (AMD EPYC)."]}}